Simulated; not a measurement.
{"formula": "OsOF5", "space_group": "Pnma", "property": "magnetic ground state among collinear orders", "method": {"name": "r²SCAN+rVV10", "program": "dft", "known_error": "On insulators without a U in our tests, it told rightly whether a magnet has a net moment or is an antiferromagnet in 124 of 135, missed measured ordered moments by 0.4 μB on average, and gave an order to 9 of 22 that really have none. Its competing phases and elements may have used any of our builds. Put on one zero, their energies agreed within 0.13 meV per atom in nine of ten, but about one magnetic run in fifty ended in another state."}, "notes": ["The moments are spins alone, and a site's is that within a sphere whose radius is about 0.4 of its atom's shortest bond. That holds only a third to three quarters of a 4d or 5d ion's spin.", "A label such as F2 counts that element's sites, in the structure's order.", "The values with spin–orbit coupling rest on a further run, with no atom moved and the spins started along c. All the others leave it out.", "Without a U, the gap in r²SCAN+rVV10 of a compound with moments on an open d shell can be several times too narrow.", "With spin–orbit coupling a gap in r²SCAN+rVV10 is usually too narrow, so it needn't be nearer the real one than the gap without.", "The magnetic orders were compared without spin–orbit coupling, which is strong on Os, and can change which is lowest."], "caution": "Some of these results are doubtful; see the notes after them.", "values": {"magnetic_order": "ferromagnetic", "kind_of_order_is_decided_in_this_method": false, "net_moment_μB_per_formula_unit": 1.0, "magnetisation_T": 0.13, "site_moments_μB": {"Os": 0.36, "O": -0.08, "F2": 0.09, "F3": 0.09}, "with_spin_orbit": {"sizes_of_spin_moments_μB": {"Os": 0.35}, "net_spin_moment_μB_per_formula_unit": 0.96}, "without_it_on_the_same_k_points": {"sizes_of_spin_moments_μB": {"Os": 0.36}, "net_spin_moment_μB_per_formula_unit": 1.0}, "list_of_orders": [{"order": "parallel spins", "energy_meV_per_magnetic_atom": 0}, {"order": "spins opposed in none of the Os–Os pairs at 4.70 Å, none at 4.82 Å and all at 4.90 Å", "energy_meV_per_magnetic_atom": 0.0}, {"order": "spins opposed in none of the Os–Os pairs at 4.70 Å, all at 4.82 Å and half at 4.90 Å", "energy_meV_per_magnetic_atom": 0.1}, {"order": "spins opposed in half of the Os–Os pairs at 4.70 Å, none at 4.82 Å and none at 4.90 Å", "energy_meV_per_magnetic_atom": 0.2}, {"order": "spins opposed in all of the Os–Os pairs at 4.70 Å, none at 4.82 Å and none at 4.90 Å", "energy_meV_per_magnetic_atom": 0.4}]}, "structure": {"cell": {"a": 9.076, "b": 8.363, "c": 4.815}, "sites": [["Os", "4c", 0.1148, 0.25, 0.0578], ["O", "4c", 0.0037, 0.25, 0.7835], ["F", "4c", 0.235, 0.25, 0.3766], ["F", "8d", 0.0112, 0.0935, 0.2485], ["F", "8d", 0.2421, 0.0951, 0.9282]], "relaxed_in": "r²SCAN+rVV10", "starting_structure": "a calculated one from the Materials Project"}, "ground_state": {"method": "r²SCAN+rVV10", "program": "dft", "energy_above_hull_meV_per_atom": 0}, "notes_on_the_results": {"notes": ["By their coarse meshes of k-points, the list's energies can be several meV off.", "The lowest orders that were compared lie within 1 meV per magnetic atom of each other, so in this method the crystal would order only below about 10 K, if at all, unless other pairs of spins couple more strongly.", "The magnetic order is undecided, since the lowest states are too close to rank with confidence. One of them has opposed spins and no net moment, and the values are for another.", "This is the lowest state found from 13 collinear starts. The list's distances and energies, per Os, are from rougher runs with fewer k-points, on the structure relaxed from parallel spins. With the full k-points, and relaxed only where that promised a gain, the best other state lies within 0.1 meV per Os of it. The gap depends on the order: in r²SCAN+rVV10 and on the same k-points, another state, with opposed spins and no net moment, has a gap that is 0.05 eV wider. The list leaves out further states, from +0.2 up."]}}